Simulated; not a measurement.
{"formula": "Na2CrCl4", "space_group": "P2_1/c", "property": "magnetic ordering temperature, exchange couplings and magnons", "method": {"name": "r²SCAN+U (U = 1 eV on Cr) fit to collinear orders' energies, with a classical Monte Carlo", "program": "The DFT code and UppASD 6.0.2", "known_error": "On oxides and fluorides with a U it was mostly too low, and came within a quarter of the measured ordering temperature for 7 of 9 in our first test but only 1 of 11 in a second, where it gave 0.1 to 2 times the measured one, and it was far too high for a ferromagnetic iodide."}, "notes": ["The couplings are from the energies of collinear orders, with the relaxed crystal held. 13 runs were made, in cells of up to 28 atoms. The k-meshes have 15 to 36 points.", "The magnons are from linear spin-wave theory without anisotropy.", "The Curie–Weiss temperature is much rougher than an ordering temperature, and can have the wrong sign where couplings compete.", "A coupling's neighbours are the number of such pairs that an atom of its first site has, on average.", "The model lacks the coupling between spins two steps apart along a row of neighbours that repeats every 3.95 Å. Where other fits of ours had such a coupling, it made 23 of 149 otherwise stable orders unstable, so a spiral isn't ruled out for the crystal.", "With the same couplings, quantum spins S would have mean-field and Curie–Weiss temperatures (S + 1)/S times as large as these classical ones.", "With a U the couplings and magnons may still be too strong. Classical spins order too low, which can hide that in the temperature.", "The remaining notes are on the crystal's structure and ground state.", "In our tests on five chlorides and bromides, the gap in r²SCAN with a U was up to 1.5 eV too narrow.", "r²SCAN+U can choose the wrong magnetic order, or give one to a crystal that really has none."], "structure": {"cell": {"a": 3.948, "b": 11.529, "c": 6.939, "beta": 92.33}, "sites": [["Na", "4e", 0.4845, 0.1816, 0.5941], ["Cr", "2a", 0, 0, 0], ["Cl", "4e", 0.0106, 0.6963, 0.6158], ["Cl", "4e", 0.44, 0.0473, 0.2421]], "relaxed_in": "r²SCAN+U (U = 1 eV on Cr)", "starting_structure": "a measured one from the Crystallography Open Database"}, "values": {"neel_temperature_K": 5.9, "mean_field_temperature_K": 9.5, "curie_weiss_temperature_K": -4.2, "model_keeps_the_order": true, "magnon_bandwidth_meV": 1.6, "fastest_magnon_speed_km_per_s": 0.6, "slowest_magnon_speed_km_per_s": 0.28, "mean_spins_with_what_they_induce_μB": {"Cr": 4.0}, "chief_couplings": [{"pair": "Cr–Cr", "distance_Å": 3.95, "neighbours": 2, "spins": "opposed", "J_meV": -0.84}, {"pair": "Cr–Cr", "distance_Å": 6.73, "neighbours": 4, "spins": "opposed", "J_meV": -0.04}, {"pair": "Cr–Cr", "distance_Å": 6.94, "neighbours": 2, "spins": "parallel", "J_meV": 0.04}, {"pair": "Cr–Cr", "distance_Å": 7.73, "neighbours": 4, "spins": "parallel", "J_meV": 0.15}, {"pair": "Cr–Cr", "distance_Å": 7.84, "neighbours": 2, "spins": "opposed", "J_meV": 0.05}]}, "measured": ["The measured magnetic order is antiferromagnetic, doubling the 3.9 Å axis, at 4.6 K, by neutron diffraction, on a powder (ter Veer et al., Journal of Physical Chemistry C, 2026).", "The measured Néel temperature is 8.5 ± 0.5 K, from the heat capacity, on a polycrystal (ter Veer et al., Journal of Physical Chemistry C, 2026).", "A real order can be non-collinear, or repeat over a longer distance than any of the few arrangements that are calculated."], "ground_state": {"method": "r²SCAN+U", "program": "dft", "energy_above_hull_meV_per_atom": 4, "magnetic_order": "antiferromagnetic"}, "notes_on_the_results": {"notes": ["They are fitted to E = −Σ J e·e over pairs of unit vectors, so a positive J favours parallel spins. There are 5 couplings, out to 7.8 Å, which take in those of longer bonds. The fit misses the energies by 0.00 meV per spin, where those energies span 2.2 meV per spin.", "All of one atom's couplings add up to: Cr +2.46 meV. In such a sum each counts as positive where it favours this order. In the model, parallel spins lie 1.8 meV per spin above this order, with the structure held.", "In the model this order is stable against every small turn, so no spiral, canting or other order lies lower."]}, "run_times": {"this_property": ["r²SCAN+U single point, 12 runs (spin-polarised): from 9 s (14 atoms, 36 k-points) to 18 s (28 atoms, 18 k-points) on 16 vCPUs (AMD EPYC), summing to 3.0 min.", "r²SCAN+U single point (14 atoms, 36 k-points, spin-polarised): 20 s on 4 vCPUs (AMD EPYC).", "UppASD, classical Heisenberg Monte Carlo temperature scan with the model's ground state and spin waves (4 spins and 28 couplings per cell, supercells of some thousands of spins): 17 s on 16 vCPUs (Intel Xeon).", "Together these used 53 vCPU-minutes."]}}